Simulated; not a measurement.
{"formula": "In3CrF6", "space_group": "R-3", "property": "electronic permittivity and Born charges", "method": {"name": "HSE06 perturbation theory, with the ions held, on the structure from r²SCAN+U (U = 1 eV on Cr), in its magnetic order", "program": "dft", "known_error": "In our tests of HSE06 on 15 magnetic insulators, beside four in which it gave no value or didn't finish, the electronic permittivity was typically 6% from the measured one, and no crystal's mean error was much over 10%, except in two compounds of Eu, whose values were 20 and 51% too high."}, "notes": ["The indices and the reflectance, at normal incidence, hold well below the gap and above the vibrations, and the polarisability is by Clausius and Mossotti's relation. A single permittivity is a mean over directions, and the single index and the reflectance follow from the mean electronic permittivity. The principal indices are listed lowest first, and the birefringence is their spread.", "Tensors have x along a and y in the plane of a and b, and a Born tensor is that of the atom at its site's listed position, with a row for each direction of the field. An element's sites are numbered in the structure's order.", "The structure's stability wasn't tested in HSE06.", "The remaining notes are on the crystal's structure and ground state.", "In our tests on five chlorides and bromides, the gap in r²SCAN with a U was up to 1.5 eV too narrow. We have tested no fluoride, whose gap may be several eV too narrow.", "r²SCAN+U can choose the wrong magnetic order, or give one to a crystal that really has none."], "caution": "The crystal's structure or ground state is in some doubt; see the notes after the results.", "structure": {"cell": {"a": 8.914, "c": 14.353}, "sites": [["In", "18f", 0.0294, 0.2395, 0.2502], ["Cr", "3a", 0, 0, 0], ["Cr", "3b", 0, 0, 0.5], ["F", "18f", 0.0898, 0.2071, 0.5738], ["F", "18f", 0.0991, 0.8951, 0.9223]], "relaxed_in": "r²SCAN+U (U = 1 eV on Cr)", "starting_structure": "a calculated one from the Alexandria database"}, "values": {"electronic_permittivity": 5.11, "refractive_index": 2.26, "principal_refractive_indices": [2.073, 2.349, 2.349], "birefringence": 0.276, "reflectance_below_the_gap": 0.149, "electronic_polarisability_Å3_per_formula_unit": 22.7, "electronic_permittivity_tensor": [[5.52, 0, 0], [0, 5.52, 0], [0, 0, 4.3]], "born_charges_e": [{"site": "In", "mean": 2.08, "tensor": [[2.08, 0.12, 0.1], [0.02, 2.32, -0.21], [0.32, -0.33, 1.83]]}, {"site": "Cr1", "mean": 3.87, "tensor": [[3.89, -0.1, 0], [0.1, 3.89, 0], [0, 0, 3.83]]}, {"site": "Cr2", "mean": 3.23, "tensor": [[3.27, -0.71, 0], [0.71, 3.27, 0], [0, 0, 3.17]]}, {"site": "F1", "mean": -1.58, "tensor": [[-2.03, 0.54, 0.13], [0.29, -1.28, -0.1], [0.23, -0.24, -1.43]]}, {"site": "F2", "mean": -1.68, "tensor": [[-2.57, 0.27, 0.36], [0.34, -0.91, -0.41], [0.03, -0.34, -1.56]]}]}, "ground_state": {"method": "r²SCAN+U", "program": "dft", "energy_above_hull_meV_per_atom": 20, "magnetic_order": "ferromagnetic", "kind_of_order_is_decided_in_this_method": false}, "notes_on_the_results": {"notes": ["The remaining notes are on the crystal's structure and ground state.", "The magnetic order is undecided, since the lowest states are too close to rank with confidence.", "The gap depends on the order: in r²SCAN+U and on the same k-points, another state, with opposed spins and no net moment, has a gap that is 0.18 eV wider."]}, "run_times": {"this_property": ["HSE06 single point (20 atoms, 3×3×3 k-mesh, spin-polarised): 31 s on 16 vCPUs (AMD EPYC).", "HSE06 DFPT permittivity and Born charges with their ground state (20 atoms, 3×3×3 k-mesh, further k-points of its own for the field's response, spin-polarised): 5.8 min on 32 vCPUs (Intel Xeon).", "Together these used 3.2 vCPU-hours."]}}